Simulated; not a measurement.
{"formula": "MgV2Ir3Sb3", "space_group": "Cc", "property": "refractive index and optical absorption", "method": {"name": "r²SCAN by independent particles, moved to HSE06's gap, without excitons, local fields, phonons or spin–orbit coupling", "program": "dft", "known_error": "In our tests on 54 crystals with direct gaps over 1.2 eV, it missed the refractive index measured below the gap by 3% on average, while Abbe numbers were about a quarter too high, and absorption near the edge was often only half the measured."}, "notes": ["The onsets share the error of HSE06's gap. In our tests on nine compounds of Pd, Pt or Ir without moments, none an oxide, fluoride or chloride, HSE06 missed the measured gap by 0.3 eV on average, either way.", "Coordinates of k are in the reciprocal axes of the conventional cell."], "caution": "Some of these results are doubtful; see the notes after them.", "structure": {"cell": {"a": 7.468, "b": 12.908, "c": 7.493, "beta": 109.67}, "sites": [["Mg", "4a", 0, 0.0855, 0], ["V", "4a", 0.0018, 0.2513, 0.5078], ["V", "4a", 0.0069, 0.4163, 0.0078], ["Ir", "4a", 0.3616, 0.4039, 0.1126], ["Ir", "4a", 0.3722, 0.2391, 0.6403], ["Ir", "4a", 0.3982, 0.0836, 0.1393], ["Sb", "4a", 0.2443, 0.0768, 0.7599], ["Sb", "4a", 0.2499, 0.2449, 0.2626], ["Sb", "4a", 0.2649, 0.4192, 0.7463]], "relaxed_in": "r²SCAN", "starting_structure": "a calculated one from the Open Quantum Materials Database"}, "values": {"refractive_index_at_long_wavelengths": 4.2, "electronic_permittivity": 17.7, "refractive_index_at_589_nm": 5.59, "refractive_index_at_589_nm_by_polarisation": {"at 41° from c": 5.41, "along b": 5.71, "at 21° from a": 5.66}, "birefringence_at_long_wavelengths": 0.039, "birefringence_at_589_nm": 0.306, "abbe_number": null, "onset_of_direct_absorption_at_1_per_μm_eV": 1.45, "onset_above_band_gap_eV": 0.28, "onset_of_direct_absorption_at_10_per_μm_eV": 1.81, "direct_absorption_at_589_nm_per_μm": 26, "efficiency_of_an_ideal_solar_cell_0.5_μm_thick_by_direct_absorption_percent": 26.0}, "ground_state": {"method": "r²SCAN", "program": "dft", "energy_above_hull_meV_per_atom": 0, "magnetic_order": "none"}, "notes_on_the_results": {"notes": ["Every transition is moved up by 0.67 eV, which makes the least direct gap 1.18 eV, as in HSE06. That is also its band gap, to within 0.02 eV.", "The transition across r²SCAN's least direct gap, at the zone-boundary point k = (0, 1, 0), is weak: its Kane energy 2|p|²/m is 0.04 eV, as a mean over polarisations. The first transition at that point whose mean Kane energy is 1 eV or more lies 1.58 eV higher.", "Some polarisation reaches 1 per μm at 1.42 eV, and at 1.51 eV all of them do, a spread of 0.08 eV. The first polarisation lies along b and the last perpendicular to the ab plane, 90° apart.", "Up to 8 eV, the mean ε₂, smoothed by 0.1 eV, has a peak of 22 at 2.7 eV.", "Light of 589 nm lies above the direct gap, so the index there is the real part of a complex one, which we haven't tested and which can change fast with the wavelength. The mean index doesn't rise from 656 nm to 486, where it is 5.59 and 4.89, so it has no Abbe number.", "Sunlight (AM1.5G) offers 41.7 mA/cm² above the band gap of 1.17 eV, of which a film 500 nm thick on a mirror, with no reflection at its front, absorbs 32.6. With only the radiative loss of a perfect absorber with that gap, a film's efficiency would be 26.0%. That is as uncertain as the absorption near the edge.", "The shift exceeds the gap that it corrects, so the strength of the absorption near the edge is uncertain. If p, d or f levels of Ir and Sb form a band edge, spin–orbit coupling mixes them, which can brighten a weak or forbidden transition, though not one that parity forbids, and can shrink the spread between polarisations.", "Spin–orbit coupling, which is left out, narrows the band gap by 0.12 eV, but hardly changes the least direct one.", "The remaining notes are on the crystal's structure and ground state.", "The ground state's band edges weren't searched for again with spin–orbit coupling, so its gap with that may be too wide.", "In r²SCAN, a gap as narrow as this crystal's is often half the real one, or less."]}, "run_times": {"this_property": ["HSE06 single point with band energies (18 atoms, 60 k-points, bands at 6 k-points): 93 s on 32 vCPUs (Intel Xeon).", "r²SCAN single point with independent-particle optics (18 atoms, 96 k-points, 24-point k-mesh for the optics, 249 bands, k·p interpolation between the k-points): 66 s on 16 vCPUs (AMD EPYC).", "r²SCAN single point with independent-particle optics (18 atoms, 96 k-points, 1 k-point for the optics, 75 empty bands): 36 s on 16 vCPUs (AMD EPYC).", "Together these used 77 vCPU-minutes."]}}